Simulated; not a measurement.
{"formula": "La5Pd", "space_group": "Cmmm", "property": "relaxed structure and formation energy", "method": {"name": "r²SCAN", "program": "dft", "known_error": "On alloys and other crystals with few anions or none in our tests, it missed measured formation enthalpies by 0.05 eV per atom and volumes by 1.5% on average. Its competing phases and elements may have used any of our builds. Put on one zero, their energies agreed within 0.13 meV per atom in nine of ten, but about one magnetic run in fifty ended in another state."}, "notes": ["A learned potential took the relaxation's first steps, and DFT finished it. No distortion of lower symmetry was looked for, except any that an order of spins or orbitals brings, so the crystal may be unstable against one.", "The hull is built from a list of measured and predicted phases of these elements, in the same method. Most of those were relaxed by a learned potential and then loosely by DFT, which in a few left the potential's cell as it was.", "In our tests the cohesive energies of 22 transition metals missed by 0.4 eV per atom on average, and a compound carries its elements' errors in proportion.", "The states at the Fermi level are averaged over about 0.1 eV.", "A label such as La1 counts that element's sites, in the structure's order.", "Our list of phases has no other structure of this formula, so none was compared."], "values": {"formation_energy_eV_per_atom": -0.229, "energy_above_hull_meV_per_atom": 68, "cohesive_energy_eV_per_atom": 4.19, "band_gap_eV": 0.0, "states_at_fermi_level_per_eV_per_atom": 1.23, "unenhanced_sommerfeld_coefficient_mJ_per_K2_per_mol_of_atoms": 2.91, "density_g_per_cm3": 6.63, "volume_Å3_per_atom": 33.42, "magnetic_order": "none", "dimensions_of_bonding": 3, "is_polar": false, "nearest_neighbours_Å": {"La–Pd": 2.96, "La–La": 3.66}, "neighbours": {"La1": "4 Pd at 3.51 Å and 10 La (4 at 3.69, 4 at 3.81 and 2 at 3.87 Å)", "La2": "2 Pd at 2.96 Å (82° apart) and 10 La at 3.66 to 3.87 Å [anticuboctahedron]", "La3": "12 La at 3.66 to 3.87 Å", "Pd": "8 La (4 at 2.96 and 4 at 3.51 Å)"}, "shortest_distances_of_other_pairs_Å": {"Pd–Pd": 3.87}, "lowest_mixture_of_other_formulas": [{"formula": "La7Pd3", "space_group": "P6_3mc", "share_of_atoms": 0.556, "formation_energy_eV_per_atom": -0.534, "structure_is_from": "the Materials Project"}, {"formula": "La", "share_of_atoms": 0.444}], "energy_above_that_mixture_meV_per_atom": 68}, "structure": {"cell": {"a": 5.859, "b": 17.683, "c": 3.871}, "sites": [["La", "2a", 0, 0, 0], ["La", "4i", 0, 0.3731, 0], ["La", "4j", 0, 0.1857, 0.5], ["Pd", "2c", 0.5, 0, 0.5]], "relaxed_in": "r²SCAN", "before_relaxation": {"source": "a calculated one from the Alexandria database", "space_group": "Cmmm", "cell": {"a": 5.888, "b": 17.501, "c": 3.85}, "sites": [["La", "2a", 0, 0, 0], ["La", "4i", 0, 0.3705, 0], ["La", "4j", 0, 0.1841, 0.5], ["Pd", "2c", 0.5, 0, 0.5]]}}, "notes_on_the_results": {"notes": ["The formation energy is relative to double hcp La and fcc Pd (ferromagnetic in r²SCAN, unlike the real metal; the moments lower that metal by about 10 meV per Pd atom).", "No lower state came from starting with parallel or opposed spins. The first, coarse run had moments, which died in the relaxation."]}, "run_times": {"relaxation_and_ground_state": ["The learned potential PET-MAD, first guess at the structure, which DFT may not use (6 atoms): 10 s on 4 vCPUs (Intel Xeon).", "r²SCAN single point, 20 runs: from 6 s (6 atoms, 144 k-points, light settings) to 71 s (12 atoms, 72 k-points, spin-polarised, light settings) on 4 vCPUs, summing to 11 min.", "r²SCAN relaxation, 2 runs (6 atoms, 240 k-points, spin-polarised, 5 steps): 10 to 16 s each on 16 vCPUs (AMD EPYC).", "r²SCAN single point with band energies (6 atoms, 240 k-points, bands at 202 k-points): 7 s on 16 vCPUs (AMD EPYC).", "Together these used 54 vCPU-minutes."]}}